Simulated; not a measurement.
{"step": "AlCl3* + CuI* → AlCl3I* + Cu*", "face": "θ-CuAl₂(001)", "about": "Part of a network of reactions for the thermal atomic layer deposition of CuAl2 on itself. The slab was cut from the crystal at rev-vdW-DF2's lattice (a = 6.044, c = 4.870 Å), and is 7.1 Å thick, with its lowest 55% of atoms held and Al outermost. In rev-vdW-DF2 it had the lowest surface energy of 29 endings of 9 low-index faces that aren't polar, each in its smallest cell, at chemical potentials midway between those of the film's equilibria with its two neighbouring solids. In rev-vdW-DF2's tests of this slab with Cl, CO and an adatom, a finer k-mesh than the energies' moved an energy of adsorption by up to 0.07 eV (5.8%), a wider cell (where the site was the same) by 0.02 eV (1.8%), and more held layers by 0.10 eV (8.0%), where the percentages are of those energies' mean size. The film is taken to be this form of the crystal, though it may grow in another, or be amorphous.", "method": "Plane-wave PAW DFT in our DFT code. rev-vdW-DF2 made the structures and vibrations, from starts that learned potentials proposed, and r²SCAN+rVV10, optB88-vdW and RPBE are single points on those structures. optB88-vdW is close kin to rev-vdW-DF2, so their agreement shows little, and RPBE has no dispersion, so it binds large fragments too weakly. A star marks what is adsorbed. Each fragment is alone in its cell on a clean face, where a film that grows is crowded and rough. Energies are electronic, with no zero-point energy unless they say so. The slab is Al64Cu24, with its lowest 48 atoms held, in a cell of 1.46 nm² by 25 Å, with a dipole correction. Its k-mesh is 3×3 for structures and 3×3 for energies, which are extrapolated from a Gaussian smearing of 0.2 eV. Each energy had a search for lower electronic states. rev-vdW-DF2's also tested for a magnet, and the other methods have spin only where it found one. Wavenumbers are with the slab held still, so by the reduced mass the stretch of a bond to one of its atoms is too low, by up to about half where that atom is much the lighter. Reactants and products are each at their lowest found, and apart, from runs that aren't among those timed here. For a metal complex that any cycle doses, a whole silane, H2, O2, O3 and N2O, that is only among the forms in which it lands from the gas. Atoms count as bonded within 1.22 times the sum of their covalent radii plus 0.1 Å, and hollows of different stacking aren't told apart.", "search": "The learned potential PET-MAD began 18 scans and 40 guesses with the bonds half made, and refined the lowest, which it also tried at 24 other places. Another learned potential climbed from 32 copies of the lowest tops. DFT tried 4 of the lowest paths, and a lower one may exist. Moves between sites and conformers are taken to be faster than the step. One calculator jumped between all these structures, which is the likely cause of any warning on its trajectory's energy.", "known_errors": ["Against 15 barriers of small molecules on Ru, Rh, Ir and NiAl, derived from measurements (three are those of functionals that match molecular beams, one of them RPBE), the mean absolute error was 0.41 eV (46% of the mean size) in rev-vdW-DF2, 0.50 (55%) in r²SCAN+rVV10, 0.35 (39%) in optB88-vdW and 0.16 (18%) in RPBE. On average rev-vdW-DF2 put the 7 from the gas 0.56 eV (77%) too low, the 5 splittings on the surface 0.29 eV (31%) too low and the 3 recombinations 0.28 eV (22%) too high. In rev-vdW-DF2, 29 differences between them of over 0.2 eV (0.87 on average) were 58% off, and 86% had the right sign. So rev-vdW-DF2 missed our pass mark (0.2 eV and 25%, with differences under 50% off and 85% right in sign). RPBE met it. Trends between faces are barely tested. No measured case had a halogen, a precursor or a large ligand, or was on Mo or a silicide.", "In all 26 whole reactions that were checked against tabulated enthalpies (of metal halides, carbonyls and RuO₄), all four methods put the way from the gaseous precursor to the film too far uphill, by a mean 1.6 to 1.9 eV a molecule (47% to 57% of the mean size). Their spread doesn't show this error, and how it's shared among the steps is unknown.", "A random 162 steps were searched again on PET-MAD alone, about three times as hard and from another seed. In rev-vdW-DF2 its top was over 0.1 eV lower (about 14% of a typical barrier) in 24, and that much higher in 11. Only 10 of the lower ones were converged saddles that lead to the products, and those were at most 0.5 eV lower.", "As a test of the program alone, VASP made r²SCAN+rVV10 single points on the same structures for 1099 steps of smaller fragments without spin. Its barriers differed from our DFT code's by a mean 0.004 eV (0.6% of their mean size), and by at most 0.03."], "outcome": "The top is a saddle that was converged on DFT's forces, with a negative curvature along its mode. DFT relaxations from its two sides gave the structures before and after it. Those could stop at 0.05 eV/Å, so either may be a shelf and no true minimum.", "top_above_the_reactants_eV": {"rev-vdW-DF2": 0.77, "r²SCAN+rVV10": 0.68, "optB88-vdW": 0.77, "RPBE": 0.97, "range": "0.29 eV, 36% of their mean size (0.09 eV without RPBE)"}, "reaction_energy_eV": {"rev-vdW-DF2": 0.39, "r²SCAN+rVV10": 0.24, "optB88-vdW": 0.37, "RPBE": 0.62, "range": "0.38 eV, 94% of their mean size (0.15 eV without RPBE)", "signs": "agree"}, "rates": {"about": "By transition-state theory, at kT/h over the highest in free energy of the top and the two sides, with no tunnelling, diffusion or count of equivalent paths. Where two fragments meet, a constant is per site, and is to be multiplied by both coverages. The adsorbate's atoms vibrate harmonically on a rigid slab, with imaginary modes and those under 50 cm⁻¹ raised to that, which understates the entropy of what is loosely bound.", "°C": [200, 300, 400], "forward": {"rev-vdW-DF2_zero_point_change_to_the_top_eV": 0.0, "rev-vdW-DF2_prefactor_over_the_top_at_300_°C_per_s": "9.7e+11", "log10_rate_constant_per_s": {"rev-vdW-DF2": [3.8, 5.3, 6.3], "r²SCAN+rVV10": [4.8, 6.0, 6.9], "optB88-vdW": [3.8, 5.3, 6.3], "RPBE": [1.7, 3.5, 4.8], "range": [3.1, 2.5, 2.1], "range_without_RPBE": [1.0, 0.7, 0.6]}}, "backward": {"rev-vdW-DF2_zero_point_change_to_the_top_eV": -0.01, "rev-vdW-DF2_prefactor_over_the_top_at_300_°C_per_s": "2.7e+12", "log10_rate_constant_per_s": {"rev-vdW-DF2": [8.4, 9.1, 9.6], "r²SCAN+rVV10": [7.7, 8.6, 9.2], "optB88-vdW": [8.2, 9.0, 9.5], "RPBE": [8.8, 9.4, 9.9], "range": [1.1, 0.8, 0.7], "range_without_RPBE": [0.7, 0.5, 0.4]}}}, "in_rev-vdW-DF2": {"apart": {"AlCl3*": "Al to 1 Al; Cl to 1 Al (×2)", "CuI*": "Cu to 4 Al and 1 Cu; I to 1 Al", "AlCl3I*": "Al to 2 Al; Cl to 1 Al (×2); I to 1 Al", "Cu*": "Cu to 4 Al and 2 Cu"}, "along_the_path": {"before": {"eV_against_the_top_on_the_structures_mesh": -0.36, "parting_Cu5–I6_Å": 2.54, "forming_Al1–I6_Å": 5.11, "bonded": "Al to 2 Al; Cl to 1 Al (×2); Cu to 3 Al; I to 1 Al"}, "top": {"eV_against_the_top_on_the_structures_mesh": 0.0, "parting_Cu5–I6_Å": 3.31, "forming_Al1–I6_Å": 3.09, "bonded": "Al to 1 Al; Cl to 1 Al (×2); Cu to 3 Al and 1 Cu; I to 1 Al"}, "after": {"eV_against_the_top_on_the_structures_mesh": -0.3, "parting_Cu5–I6_Å": 4.74, "forming_Al1–I6_Å": 3.0, "bonded": "Al to 1 Al; Cl to 1 Al (×2); Cu to 4 Al and 2 Cu; I to 1 Al"}}, "at_the_top": {"bonds_to_the_slab_Å": {"Al1–Al(s)": [2.62], "Cl2–Al(s)": [2.31], "Cl3–Al(s)": [2.39], "Cu5–Al(s)": [2.32, 2.37, 2.46], "Cu5–Cu(s)": [2.74], "I6–Al(s)": [2.72]}, "own_bonds_Å": {"Al1–Cl2": 2.39, "Al1–Cl3": 2.33, "Al1–Cl4": 2.13, "Al1–I6": 3.09}, "bader_charge_e": -2.53, "bader_charges_e": {"Al1": 1.51, "Cl2": -0.87, "Cl3": -0.87, "Cl4": -0.8, "Cu5": -0.88, "I6": -0.62}, "work_function_eV": {"clean": 4.06, "with_it": 4.87}, "d_band_centre_of_the_bonded_atoms_when_clean_eV": -3.8, "largest_move_of_a_slab_atom_Å": 0.52, "wavenumbers_cm-1": "17i 40 42 58 76 82 89 105 110 125 142 160 177 179 223 258 309 497", "structure_Å": "Al1 0.00 0.00 2.58; Cl2 1.96 1.36 2.45; Cl3 1.32 -1.92 2.56; Cl4 -0.52 0.67 4.54; Cu5 -4.51 0.06 1.13; I6 -2.43 -1.90 2.79; Al(s) -0.75 0.35 0.09; Al(s) 2.31 1.42 0.17; Al(s) 1.26 -1.72 0.18; Cu(s) -2.85 -0.61 -0.95; Al(s) -4.87 -1.93 -0.01; Al(s) -3.43 1.83 -0.02; Al(s) -6.72 0.23 0.06; Al(s) -1.91 -2.64 0.22"}}, "doubts": ["Some of these results are doubtful; see the notes after them."], "notes_on_the_results": {"doubts": ["Cu* moves distant atoms of the slab by up to 0.63 Å, so its energy may include a change of the face itself."]}, "run_times": ["a search for a fragment's poses with the learned potential PET-MAD (92 atoms): 775 s on 16 vCPUs (AMD EPYC).", "a search for a step's saddles with the learned potential PET-MAD (94 atoms): 2,219 s on 16 vCPUs (AMD EPYC).", "rev-vdW-DF2 search for a saddle and its ends in our DFT code, with the learned potential PET-MAD choosing the steps, 2 runs (94 atoms): 1,226 to 1,413 s each on 16 vCPUs (AMD EPYC).", "rev-vdW-DF2 relaxation of a slab in our DFT code (88 atoms): 45 s on 16 vCPUs (AMD EPYC).", "rev-vdW-DF2 single point on a slab in our DFT code, with a search for lower electronic states, 3 runs (88 to 94 atoms): 29 to 329 s each on 16 vCPUs (AMD EPYC).", "r²SCAN+rVV10 single point on a slab in our DFT code, with a search for lower electronic states, 2 runs (88 to 94 atoms): 112 to 204 s each on 16 vCPUs (AMD EPYC).", "optB88-vdW single point on a slab in our DFT code, with a search for lower electronic states, 2 runs (88 to 94 atoms): 32 to 63 s each on 16 vCPUs (AMD EPYC).", "RPBE single point on a slab in our DFT code, with a search for lower electronic states, 2 runs (88 to 94 atoms): 34 to 65 s each on 16 vCPUs (AMD EPYC).", "searches for saddles and their ends with a learned potential, and not DFT (94 atoms): 41 s on one shared H100.", "rev-vdW-DF2 force constants of an adsorbate by finite differences in our DFT code (94 atoms): 1,073 s on 16 vCPUs (AMD EPYC)."]}